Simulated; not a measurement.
{"material": "A free film of polar orthorhombic (Pca2₁) Hf0.5Zr0.5O2 with (111) faces, 3 layers of cations thick, at its crystal's own lattice, with 4 × (H2O taken up) on each face of the cell", "series": ["A free film of polar orthorhombic (Pca2₁) Hf0.5Zr0.5O2 with (111) faces, 3 layers of cations thick, at its crystal's own lattice, with both faces ended alike. What changes is the ending.", "A free film of polar orthorhombic (Pca2₁) Hf0.5Zr0.5O2 with (111) faces, at its crystal's own lattice, with 4 × (H2O taken up) on each face of the cell. What changes is the thickness.", "A free film of polar orthorhombic (Pca2₁) Hf0.5Zr0.5O2 with (111) faces, 3 layers of cations thick, at its crystal's own lattice, with 4 × (H2O taken up) on each face of the cell. What changes is what cancels the polarisation's bound charge.", "A free film of a compound in the phase polar orthorhombic (Pca2₁) with (111) faces, 3 layers of cations thick, at its crystal's own lattice, with 4 × (H2O taken up) on each face of the cell. What changes is the compound.", "A free film of Hf0.5Zr0.5O2 with faces that come from the fluorite cube's {111}, 3 layers of cations thick, at its crystal's own lattice, with 4 × (H2O taken up) on each face of the cell. What changes is the phase and its face."], "method": "Plane-wave PAW DFT in VASP 6.6.1, with static nuclei and a 600 eV cutoff, on a neutral periodic film of Zr6Hf6O32H16 with 14 Å of vacuum and a dipole correction. It was cut from the crystal's r²SCAN+rVV10 structure (indexed on a cell of 5.248, 5.039 and 5.061 Å at 90.0°, 90.2° and 90.0°), with a face of 7.142 × 7.275 Å at 60.9°. Hf and Zr fill alternate planes, which cross the film. Energies are on a 1×2 k-mesh that is shifted off Γ. Levels are on a 2×2 one with Γ, which can miss a band's edge, and so are HSE06's energies, as differences from r²SCAN+rVV10's. One-shot HSE06 is HSE06's energy and levels on r²SCAN+rVV10's orbitals, without self-consistency. There is no vibrational energy, substrate or electrode. The learned potential PET-MAD, with an electrostatic term of ours, relaxed 1474 arrangements of a face on 1 cut of the crystal, with the inside held, and then 48 whole films. It also relaxed 2 starts made from the forms that like films take at another thickness or strain, in a smaller cell or in a like compound, or from its own with Hf and Zr exchanged. With steps from PET-MAD, r²SCAN+rVV10 relaxed 3 structures, and this is the lowest that keeps the phase. The others ended +0.01 and +0.02 eV from it. No larger cell was searched, and no other phase unless this film or a like one fell into it. Every atom was free, with no symmetry. The other functionals' values are single points on that structure and on its crystal's. By our own marks, a film keeps its phase if at most a twentieth of its middle layers' bonds break, as few are new, and as vectors they lie within 0.35 Å of the crystal's on average. A bond that moves by over 1.2 Å counts as broken.", "known_errors": ["r²SCAN+rVV10's adsorption energies of water, with no vibrations, against 10 heats measured on oxides' powders: 39% off on average (our mark is 25%), and 10 are too large in size; the changes between them are 59% off (mark 50%), and 26 of 33 go the right way. This missed our marks.", "r²SCAN+rVV10's adsorption energies of water and ammonia, with no vibrations, against 6 from thermal desorption off single faces of TiO2 and MgO: 24% off on average (our mark is 25%), and 5 are too large in size; the changes between them are 40% off (mark 50%), and 6 of 6 go the right way. This met our marks.", "r²SCAN+rVV10's surface energies with water, against 7 measured on powders: 62% off on average (our mark is 25%), and 0 are too large in size; the changes between them are 92% off (mark 50%), and 13 of 17 go the right way. This missed our marks.", "The crystals' ionisation energies in HSE06, one-shot or self-consistent, against 9 from photoemission on oxides and GaN: 7% off on average (our mark is 10%), and 3 are too large in size; the changes between them are 71% off (mark 50%), and 24 of 27 go the right way. This missed our marks.", "A search with twice the effort, from another seed, found a lower form, by over 0.02 J/m², in 3 of 34 films with an ending or moved ions that keep their phase. The largest gain was 0.09 J/m², or 8% of their mean surface energy.", "The records give the forms so found, but a film with no such start may have missed as much.", "With hydrogen on the faces, the levels depend on which of several nearly tied arrangements is lowest. In 33 of our first 94 watered films with several forms, those within 0.1 eV of each other differed by over 0.5 eV in the vacuum's step, and by up to 1.9 eV, or 30% of an ionisation energy.", "In PBEsol, Quantum ESPRESSO's energies for each area differ from VASP's by 1.1% on average, in 82 of our bare films.", "On average over the 306 of our bare Hf0.5Zr0.5O2 films that had both, one-shot HSE06 differs from self-consistent HSE06 by 0.2% in the energy for each area, +0.05 eV (+0.6%) in the ionisation energy and +0.13 eV (+2.4%) in the gap."], "doubts": ["Some of these results are doubtful; see the notes after them."], "thickness_at_the_crystal's_density_nm": 0.88, "r²SCAN+rVV10_phase": "Of the 53 bonds that its middle has as cut, it has broken 0, and it has made 0 new. As vectors they lie 0.13 Å from the crystal's. The coordination there is 6.5. So it keeps its phase.", "energies": {"about": "The film's energy over that of its crystal and the gases, for the area of its two faces, so it's their mean. The cell takes up 8 H2O, as free molecules at 0 K.", "excess_energy_J_per_m2": {"r²SCAN+rVV10": -0.243, "r²SCAN": -0.277, "PBEsol": -0.342, "LDA": -0.667, "one-shot HSE06": -0.153, "HSE06": -0.161}, "the_compound's_usual_phase": "monoclinic (P2₁/c)", "the_film's_energy_over_that_phase's_crystal_and_the_gases_meV_per_cation": {"r²SCAN+rVV10": -76.1, "r²SCAN": -76.1, "PBEsol": -106.1, "LDA": -271.6, "one-shot HSE06": -6.0, "HSE06": -9.3}, "its_own_crystal's_part_of_that_meV_per_cation": {"r²SCAN+rVV10": 38.7, "r²SCAN": 54.6, "PBEsol": 55.2, "LDA": 43.3, "one-shot HSE06": 66.1, "HSE06": 66.5}, "coverage": "8.81 × (H2O taken up) per nm²", "energy_of_the_change_from_the_bare_film_eV": {"for": "each (H2O taken up)", "r²SCAN+rVV10": -1.3, "r²SCAN": -1.155, "PBEsol": -1.151, "LDA": -1.547, "one-shot HSE06": -0.984, "HSE06": -0.988, "methods_agree_on_the_sign": "yes"}}, "r²SCAN+rVV10_stress": {"about": "The film's stress beyond its crystal's, as the mean of its two faces. It's positive where a face would shrink, and x is along the cell's first axis.", "excess_stress_N_per_m": {"xx": -0.82, "yy": 0.0, "xy": -0.29}}, "r²SCAN+rVV10_polarisation": {"the_crystal's_bound_charge_by_formal_charges": "0.87 e on each face of the cell (31 μC/cm²), positive on the bottom", "cations'_mean_shift_against_the_anions_along_x_y_and_the_normal_A": {"in_the_crystal": [0.204, -0.127, -0.16], "in_the_film's_middle": [0.191, -0.102, -0.059]}, "about_that_shift": "The film's is the crystal's, plus the mean change in each middle cation's offset from the centre of the 8 anions that are its nearest in the unstrained crystal. ", "that_shift_in_the_middle_along_the_crystal's_as_percent_of_it": 74}, "levels_eV": {"the_top's_vacuum_over_the_bottom's": {"r²SCAN+rVV10": 2.38, "r²SCAN": 2.38, "PBEsol": 2.26, "LDA": 2.29, "HSE06": 2.49}, "about_the_edges": "Against the vacuum beside each face. The film's own edges are its last filled and first empty levels, wherever in the film they lie. The crystal's edges are those of the bulk, placed by the mean potential at the middle layers' cations, so they leave out surface states and confinement.", "the_film's_own_edges": {"r²SCAN+rVV10": {"top": {"ionisation_energy": 7.64, "electron_affinity": 3.45}, "bottom": {"ionisation_energy": 5.26, "electron_affinity": 1.07}, "gap": 4.19}, "one-shot HSE06": {"top": {"ionisation_energy": 8.42, "electron_affinity": 3.13}, "bottom": {"ionisation_energy": 6.05, "electron_affinity": 0.76}, "gap": 5.29}, "HSE06": {"top": {"ionisation_energy": 8.43, "electron_affinity": 3.42}, "bottom": {"ionisation_energy": 5.95, "electron_affinity": 0.94}, "gap": 5.01}}, "the_crystal's_edges": {"r²SCAN+rVV10": {"top": {"ionisation_energy": 7.9, "electron_affinity": 3.35}, "bottom": {"ionisation_energy": 5.52, "electron_affinity": 0.97}, "gap": 4.55}, "one-shot HSE06": {"top": {"ionisation_energy": 8.65, "electron_affinity": 2.87}, "bottom": {"ionisation_energy": 6.27, "electron_affinity": 0.49}, "gap": 5.78}, "HSE06": {"top": {"ionisation_energy": 8.7, "electron_affinity": 3.01}, "bottom": {"ionisation_energy": 6.22, "electron_affinity": 0.53}, "gap": 5.69}}, "change_in_the_crystal's_ionisation_energy_from_the_bare_film_as_the_faces'_mean": {"r²SCAN+rVV10": -0.66, "one-shot HSE06": -0.66, "HSE06": -0.63, "methods_agree_on_the_sign": "yes"}}, "r²SCAN+rVV10_structure": {"about": "Coordinations are Hoppe's effective ones, with their weighted bond lengths. An anion's charge is Bader's, with its hydrogens'. A face's anions are those down to 1.2 Å under its outer layer of cations.", "space_group_within_0.05_A": "P1", "its_cut_leaves_two_like_faces": false, "the_crystal": {"coordination": 6.8, "bond_A": 2.139, "bader_charge_e": 2.67, "anions": ["4 O on 3 cations at 2.11 Å, -1.33 e", "4 O on 4 cations at 2.18 Å, -1.35 e"]}, "layers_of_cations_from_the_top": {"coordination": [6.7, 6.5, 6.5], "bond_A": [2.136, 2.13, 2.126], "bader_charge_e": [2.69, 2.67, 2.67]}, "spacings_between_them_A": [2.955, 2.98], "their_changes_from_the_crystal's_percent": [0.2, 1.1], "each_face's_anions_and_any_foreign_ones_inside": {"top": ["4 O on 3 cations at 2.11 Å, -1.31 e", "2 O on 4 cations at 2.18 Å, -1.34 e", "2 OH on 1 cation at 2.09 Å, -0.67 e", "2 OH on 2 cations at 2.14 Å, -0.69 e", "1 OH2 on 0 cations, +0.01 e", "1 OH2 on 1 cation at 2.27 Å, +0.01 e"], "bottom": ["4 O on 3 cations at 2.12 Å, -1.32 e", "2 O on 4 cations at 2.20 Å, -1.34 e", "2 OH on 1 cation at 2.13 Å, -0.71 e", "1 OH on 2 cations at 2.21 Å, -0.71 e", "1 OH on 3 cations at 2.29 Å, -0.71 e", "2 OH2 on 1 cation at 2.39 Å, -0.02 e"]}, "cell_A": [[7.142, 0.0, 0.0], [3.541, 6.355, 0.0], [0.0, 0.0, 26.5]], "fractional_positions": {"O": "0.4450 0.0590 0.7349; 0.3284 0.4115 0.6937; 0.7888 0.8181 0.6780; 0.1847 0.9697 0.6749; 0.5789 0.6151 0.6479; 0.0520 0.3379 0.6376; 0.6407 0.2244 0.6240; 0.1240 0.6823 0.6162; 0.4547 0.0170 0.6040; 0.9947 0.0499 0.5772; 0.4572 0.5468 0.5653; 0.8259 0.6344 0.5638; 0.2473 0.3249 0.5353; 0.7267 0.0068 0.5209; 0.3049 0.9096 0.5162; 0.7950 0.3559 0.5123; 0.1245 0.7026 0.4899; 0.6531 0.7217 0.4657; 0.1104 0.2397 0.4552; 0.5010 0.3193 0.4522; 0.9105 0.0035 0.4190; 0.3732 0.7107 0.4075; 0.9643 0.6030 0.4044; 0.4566 0.0425 0.4035; 0.7786 0.3965 0.3812; 0.3119 0.4035 0.3585; 0.7673 0.9210 0.3398; 0.1382 0.0256 0.3350; 0.5805 0.6911 0.3083; 0.0083 0.4208 0.2965; 0.6262 0.3133 0.2960; 0.1580 0.6803 0.2892", "H": "0.5851 0.9660 0.7193; 0.3491 0.0156 0.7188; 0.3792 0.2724 0.7135; 0.4349 0.4559 0.6986; 0.0952 0.9257 0.6924; 0.9242 0.7023 0.6888; 0.6465 0.6829 0.6674; 0.0945 0.2086 0.6589; 0.7358 0.9181 0.3046; 0.0611 0.0860 0.3041; 0.6140 0.4572 0.2995; 0.4391 0.7785 0.2947; 0.8548 0.5089 0.2904; 0.0726 0.5139 0.2883; 0.4799 0.3540 0.2865; 0.0888 0.7921 0.2651", "Hf": "0.3193 0.3603 0.6096; 0.3070 0.8387 0.6042; 0.9686 0.5355 0.4950; 0.9840 0.0364 0.4939; 0.6430 0.7270 0.3847; 0.6295 0.2215 0.3817", "Zr": "0.8015 0.9018 0.6032; 0.7873 0.3804 0.5937; 0.4633 0.5836 0.4886; 0.4515 0.0740 0.4871; 0.1233 0.2780 0.3798; 0.1212 0.7458 0.3686"}}, "notes_on_the_results": {"doubts": ["By formal charges, the crystal's polarisation and any moved ions leave over 11 μC/cm² on each face. So its energy and stress include those of the field and the changed polarisation throughout it, and aren't its faces' own.", "Some of its molecules are on no cation, and can turn at little cost, so its levels and the vacuum's step are those of just one of many nearly tied arrangements."]}, "run_times": ["a crystal's r²SCAN+rVV10 relaxation in VASP, with steps from PET-MAD, 5 runs (12 to 24 atoms): 246 to 776 s each on 16 vCPUs (AMD EPYC, Intel Xeon).", "a search of the faces with the learned potential PET-MAD, 5 runs (36 to 60 atoms): 219 to 1,424 s each on 16 vCPUs (AMD EPYC, Intel Xeon).", "a film's r²SCAN+rVV10 relaxation in VASP, with steps from PET-MAD, 6 runs (36 to 60 atoms): 451 to 869 s each on 16 vCPUs (AMD EPYC, Intel Xeon).", "relaxations with the learned potential PET-MAD, 3 runs (36 to 60 atoms): 25 to 39 s each on 8 vCPUs (AMD EPYC, Intel Xeon).", "a film's single points in VASP, in r²SCAN+rVV10, r²SCAN, PBEsol and the LDA, with Bader's charges by critic2, 2 runs (36 to 60 atoms): 373 to 757 s each on 16 vCPUs (AMD EPYC, Intel Xeon).", "a film's one-shot HSE06 single point in VASP, after one in r²SCAN+rVV10, 2 runs (36 to 60 atoms): 565 to 936 s each on 16 vCPUs (AMD EPYC).", "a film's HSE06 single point in VASP, after one in r²SCAN+rVV10, 2 runs (36 to 60 atoms): 2,191 to 4,384 s each on 32 vCPUs (AMD EPYC).", "a crystal's single points in VASP, in r²SCAN+rVV10, r²SCAN, PBEsol and the LDA, with Bader's charges by critic2 (12 atoms): 248 s on 8 vCPUs (AMD EPYC).", "a crystal's one-shot HSE06 single point in VASP, after one in r²SCAN+rVV10, 3 runs (12 atoms): 174 to 248 s each on 8 vCPUs (AMD EPYC).", "a crystal's HSE06 single point in VASP, after one in r²SCAN+rVV10, 3 runs (12 atoms): 929 to 1,592 s each on 32 vCPUs (AMD EPYC).", "a crystal's single points in VASP, in r²SCAN+rVV10, r²SCAN, PBEsol and the LDA, with Bader's charges by critic2, 2 runs (12 atoms): 169 to 322 s each on 16 vCPUs (AMD EPYC).", "a molecule's r²SCAN+rVV10 relaxation in VASP, and its single points in the other functionals (3 atoms): 457 s on 16 vCPUs (AMD EPYC)."]}